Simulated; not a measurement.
{"series": "Al(C2H5)(hfac)* → Al(hfac)* + C2H5* (hfac is hexafluoroacetylacetonate, C5HO2F6), on the clean faces of conductors", "what_changes": "the face", "about": "These values are gathered from the members' own records, and the series may have further members that aren't given here. A pair of members is compared in the methods that have both. The methods disagree on it if two put it in opposite orders, each by more than any stated margin, and it's otherwise too close to tell if one is within that margin. Signs are counted likewise. A percentage is null where the mean size is within the margin. Agreement between methods doesn't show that they're right.", "quantities": [{"quantity": "the reaction's energy, in eV", "methods_and_checks": ["Plane-wave PAW DFT. rev-vdW-DF2 made the structures and vibrations, from starts that learned potentials proposed, and r²SCAN+rVV10, optB88-vdW and RPBE are single points on those structures. optB88-vdW is close kin to rev-vdW-DF2, so their agreement shows little, and RPBE has no dispersion, so it binds large fragments too weakly. A star marks what is adsorbed. Each fragment is alone in its cell on a clean face, where a film that grows is crowded and rough. Energies are electronic, with no zero-point energy unless they say so. Against 9 binding energies of H, O and small molecules on Ru, Rh and Ir, derived from measurements, the mean absolute error was 0.33 eV (29% of the mean size) in rev-vdW-DF2, 0.49 (43%) in r²SCAN+rVV10, 0.33 (29%) in optB88-vdW and 0.29 (25%) in RPBE. In rev-vdW-DF2, all of them were too strong. RPBE's error is mostly that of NH₃ and two alkanes, which it binds too weakly or not at all. In rev-vdW-DF2, 7 differences between them of over 0.2 eV (0.61 on average) were 25% off, and 100% had the right sign. So rev-vdW-DF2 missed our pass mark (0.2 eV and 25%, with differences under 50% off and 85% right in sign). Trends between faces are barely tested. No measured case had a halogen, a precursor or a large ligand, or was on Mo or a compound. In all 26 whole reactions that were checked against tabulated enthalpies (of metal halides, carbonyls and RuO₄), all four methods put the way from the gaseous precursor to the film too far uphill, by a mean 1.6 to 1.9 eV a molecule (47% to 57% of the mean size). Their spread doesn't show this error, and how it's shared among the steps is unknown."], "members": [{"member": "η₂-CuAl(001)", "rev-vdW-DF2": 0.56, "r²SCAN+rVV10": 0.78, "optB88-vdW": 0.57, "RPBE": 0.66}, {"member": "θ-CuAl₂(001)", "rev-vdW-DF2": 0.85, "r²SCAN+rVV10": 0.87, "optB88-vdW": 0.91, "RPBE": 0.97}, {"member": "θ-CuAl₂(101)", "rev-vdW-DF2": 0.54, "r²SCAN+rVV10": 0.39, "optB88-vdW": 0.66, "RPBE": 0.45}], "agreement": {"margin": 0.05, "all methods but RPBE": {"on_each_member's_sign": {"agree": 3, "disagree": 0}, "on_each_pair's_order": {"agree": 2, "disagree": 1}}, "all methods": {"on_each_member's_sign": {"agree": 3, "disagree": 0}, "on_each_pair's_order": {"agree": 2, "disagree": 1}}, "r²SCAN+rVV10 against rev-vdW-DF2": {"on_each_member's_sign": {"agree": 3, "disagree": 0}, "on_each_pair's_order": {"agree": 2, "disagree": 0, "too_close_to_tell": 1}, "mean_difference": 0.03, "mean_absolute_difference_as_percent_of_the_mean_size": 20.0, "mean_absolute_difference_in_changes_between_members_as_percent_of_their_mean_size": 119.4}, "optB88-vdW against rev-vdW-DF2": {"on_each_member's_sign": {"agree": 3, "disagree": 0}, "on_each_pair's_order": {"agree": 2, "disagree": 0, "too_close_to_tell": 1}, "mean_difference": 0.0633, "mean_absolute_difference_as_percent_of_the_mean_size": 9.7, "mean_absolute_difference_in_changes_between_members_as_percent_of_their_mean_size": 35.5}, "RPBE against rev-vdW-DF2": {"on_each_member's_sign": {"agree": 3, "disagree": 0}, "on_each_pair's_order": {"agree": 2, "disagree": 0, "too_close_to_tell": 1}, "mean_difference": 0.0433, "mean_absolute_difference_as_percent_of_the_mean_size": 15.9, "mean_absolute_difference_in_changes_between_members_as_percent_of_their_mean_size": 67.7}}}, {"quantity": "the barrier, as the rise from the reactants to the highest of them, the top and the products, in eV", "methods_and_checks": ["Plane-wave PAW DFT. rev-vdW-DF2 made the structures and vibrations, from starts that learned potentials proposed, and r²SCAN+rVV10, optB88-vdW and RPBE are single points on those structures. optB88-vdW is close kin to rev-vdW-DF2, so their agreement shows little, and RPBE has no dispersion, so it binds large fragments too weakly. A star marks what is adsorbed. Each fragment is alone in its cell on a clean face, where a film that grows is crowded and rough. Energies are electronic, with no zero-point energy unless they say so. Against 15 barriers of small molecules on Ru, Rh, Ir and NiAl, derived from measurements (three are those of functionals that match molecular beams, one of them RPBE), the mean absolute error was 0.41 eV (46% of the mean size) in rev-vdW-DF2, 0.50 (55%) in r²SCAN+rVV10, 0.35 (39%) in optB88-vdW and 0.16 (18%) in RPBE. On average rev-vdW-DF2 put the 7 from the gas 0.56 eV (77%) too low, the 5 splittings on the surface 0.29 eV (31%) too low and the 3 recombinations 0.28 eV (22%) too high. In rev-vdW-DF2, 29 differences between them of over 0.2 eV (0.87 on average) were 58% off, and 86% had the right sign. So rev-vdW-DF2 missed our pass mark (0.2 eV and 25%, with differences under 50% off and 85% right in sign). RPBE met it. Trends between faces are barely tested. No measured case had a halogen, a precursor or a large ligand, or was on Mo or a silicide. In all 26 whole reactions that were checked against tabulated enthalpies (of metal halides, carbonyls and RuO₄), all four methods put the way from the gaseous precursor to the film too far uphill, by a mean 1.6 to 1.9 eV a molecule (47% to 57% of the mean size). Their spread doesn't show this error, and how it's shared among the steps is unknown."], "members": [{"member": "η₂-CuAl(001)", "r²SCAN+rVV10": 1.67, "optB88-vdW": 1.61, "RPBE": 1.72}, {"member": "θ-CuAl₂(001)", "rev-vdW-DF2": 1.15, "r²SCAN+rVV10": 1.29, "optB88-vdW": 1.16, "RPBE": 1.1}, {"member": "θ-CuAl₂(101)", "rev-vdW-DF2": 0.82, "r²SCAN+rVV10": 0.69, "optB88-vdW": 0.88, "RPBE": 0.83}]}]}